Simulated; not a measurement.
{"film": "amorphous Ga₂O₃", "defect": "one added H", "series": "Added H atoms in amorphous Ga₂O₃, from site to site", "method": "Plane-wave PAW DFT in our DFT code, at the one k-point (¼, ¼, ¼) and at the film's own fixed lattice. r²SCAN found the structures, with the middle of a smooth cutoff at 330 eV in the searches and then at 540 eV. HSE06, DD-PBE0 and HISS are single points at those structures, at 510 eV. DD-PBE0 has 1/ε∞ = 0.307 of exact exchange, by the film's calculated ε∞, and HISS is a double range-separated hybrid. An even number of electrons was relaxed without spin, and then tested for a lower magnetic state in r²SCAN, but in the hybrids only at saddles with a narrow gap. \"HSE06, relaxed\" is no single point, but has each structure converged again in HSE06. At each charge DFT relaxed starting structures about the site, and for a full shell that stayed there a learned potential proposed more. The lowest form at the site was taken, which needn't be the lowest in the cell. Where hops were searched, it then settled, step by step, into any lower minimum that it reaches with its electrons kept, either over less than 0.2 eV or, if that minimum is no hop away, by a way no higher than its lowest hop. Values are for the settled form unless they say otherwise. H was searched throughout one sphere, of radius 3.5 Å about an O, so its forms lie at different places. At +1 it's a hydroxyl. At −1 it was searched as H⁻ on metal, and separately as a hydroxyl beside two electrons that metals trap within 4.2 Å of the H, and a level takes the lower of those in each method unless it says otherwise. That second search mostly began by drawing two metals together as the O between them made way. It had no learned potential, hops or settling, so how fast its form arises is unknown, and charge 0 wasn't started from it. A hop moves an O or H by over 1.5 Å to another site, or changes what an H is bonded to. It keeps any trapped electrons at every minimum and saddle on its way, and in r²SCAN has a barrier back of at least 0.15 eV. Its barrier is r²SCAN's highest saddle over the start, with no zero-point energy or correction for images. Where it has several, those within 0.1 eV of that one were tested too, and some lower ones, as where its prefactor is large. Its rate adds the waiting time over any of them that lengthens the wait by a quarter or more in some method. An untested one may still be the slowest. A rate is along that one way, and counts no time in any minimum but the start. A hop's end may fall further. A single hop may be undone, so these aren't the activation energies of diffusion. Climbing-image nudged elastic bands (NEBs) ran towards the likeliest neighbouring minima. A saddle was sought at each hump, and any that converged was relaxed down both sides, until saddles, or NEBs with no hump, joined the two ends, or a few rounds had run. The lowest hops found are given, with each sort of end in turn. Rates are from harmonic transition-state theory with quantum modes and no thermal expansion, times Skodje and Truhlar's tunnelling factor for a parabolic barrier. A prefactor is one saddle's rate divided by exp(−barrier/kT), so it includes the zero-point energy, which the barrier leaves out. Every method's rate has r²SCAN's prefactor, in which any other mode within 15 cm⁻¹ of zero counts as 15. The modes are the whole cell's, at the lower cutoff. Structures and charges are r²SCAN's. In, Ga and Zn count as bonded to O within 2.65, 2.35 and 2.5 Å, and to H within 2.45, 2.2 and 2.25. A bond to O is broken or made if it passes that by 0.15 Å on both sides. Coordinates are in Å from the O, the vacant site, the H or the middle of two H.", "film's_making": "The film is modelled by 8 cubic, periodic and stoichiometric cells of 180 atoms, with no surface and no hydrogen of their own. A learned potential cooled each from a melt, at 10 K/ps from 1,900 to 700 K, at no pressure. r²SCAN relaxed the cells to zero pressure, though a cube keeps a shear stress of about 1 GPa, and aged them: it put a vacancy (neutral, and +2) or a proton at each O, or a hydride beside each metal atom, relaxed, undid that and relaxed again, and kept any form that was over 0.04 eV lower with no O–O or metal–metal bond. A wider search can still find lower ones. A sputtered or ALD film isn't made so, and its structure may differ.", "known_errors": "At 34 sites r²SCAN's search was repeated with twice the effort and another seed. Of their 50 lowest barriers, 37 stayed within 0.05 eV. The rest moved by a median of 24%, and three several-fold, mostly as the defect began in another form. At the full cutoff and with opposite finite differences, 12 hops' r²SCAN prefactors moved by 0.08 of a decade (root mean square; 20%), but the harmonic approximation itself wasn't tested. Converged again in cells eight times as large, in r²SCAN at the lower cutoff, 61 barriers moved by 0.10 eV (root mean square; 12% of their mean), and most where the defect rearranges the film widely. Nine more had saddles whose filled level lay over r²SCAN's conduction edge or within 0.3 eV of it, and at least four of those ionised. Even with their electrons kept at the defect, the nine fell by 25% on average (17% in HSE06 at those structures), and two by over 75%. At the same structures, 31 r²SCAN barriers differed in VASP by 0.05 eV (root mean square; 6%). Against the RPA at the same structures, 36 barriers of defects with H were on average 12% lower in r²SCAN, and 7 to 8% in HSE06 and DD-PBE0, while HISS's scattered by 12%. For 24 of bare vacancies, the root mean square difference was 5% in HSE06 and DD-PBE0, 10% in r²SCAN and 14% in HISS. ", "lab_check": "We found no measurement of single hops in a film, or of H⁻'s, so only H⁺'s long-range diffusion was tested. For H⁺ in crystalline In₂O₃, HSE06's diffusivity at 450 °C was 6 times the measured one, within our bar of 30 times, but its activation energy was 44% (0.21 eV) too high, which misses our bar of 25%. In amorphous InGaZnO₄, HSE06's diffusivity (a geometric mean of eight cells) was off from four measured ones by a factor of 12 (from the logarithms' root mean square), within the bar of 30, being about 12 times too low at 100 °C and 19 times too high at 400. Its activation energy was 54% (0.44 eV) over the slope through those four, which misses the bar of 25%, and the other methods' were 46 to 68% over. The search was widened after the first comparison, in which HSE06 had a factor of 14 and 61%. The four are from one study, by way of a later paper's figure, of films rich in H whose ratio we took to be 1:1:1, and don't lie on one line: deuterium's slope up to 200 °C is 0.89 eV, and H's from 300 °C is 1.29. In crystalline ZnO, where we set no bar as measured slopes disagree, HSE06's diffusivity at 300 °C was about 85 times two measured ones, which traps may lower. Models of films' anneals and transistors' drift that were built on like calculations have missed their tests against measurements.", "cell": {"atoms": "Ga72 O108", "side_Å": 12.95, "film's_density_g/cm³": 5.26}, "site": "cell 1, site 80, an O that was chosen at random, apart from its cell's others", "charges": [{"charge": "+1", "start": {"hydrogen_is": "a hydroxyl", "hydrogen": [{"nearest_O_Å": 0.968, "next_O_Å": 2.42, "between_those_O_Å": 3.39, "nearest_O's_metals": "Ga at 1.92 Å (4 O), Ga at 1.93 Å (5 O)", "Bader_charge_e": 0.62}]}, "search": "38 relaxations at neighbouring places, 45 NEBs and 53 saddles", "hops": [{"hop": "the proton moves to another O", "saddles_on_the_way": 2, "at_the_highest": "H turns on its O", "H_moves_Å": [3.45], "film's_change": {"furthest_move": "O by 0.95 Å", "move_over_0.5_Å": "2 O", "bonds_broken": "1 Ga–O", "bonds_made": "1 Ga–O"}, "saddle": {"its_unstable_mode_moves_most": "H", "hydrogen": [{"nearest_O_Å": 0.971, "next_O_Å": 1.9, "between_those_O_Å": 2.77, "nearest_O's_metals": "Ga at 1.91 Å (5 O), Ga at 1.93 Å (4 O)", "Bader_charge_e": 0.55}], "atoms_within_3.5_Å_of_the_moving_H_xyz": "H 0.00 0.00 0.00; O -0.75 -0.47 0.41; O 0.59 1.28 -1.28; Ga 1.67 -0.31 -1.18; Ga -1.03 1.05 1.57; Ga -1.75 -0.72 -1.19; O 0.19 -1.06 -2.11; O 2.43 -0.08 0.46; O 0.37 0.58 2.66; O -0.63 2.68 0.92; Ga -0.27 0.97 -2.91; O -3.04 0.52 -0.47; Ga 2.17 0.92 2.06; Ga 0.76 3.06 -0.52; O -1.99 0.23 -2.76; O 2.20 -2.47 -0.86; O 2.11 2.59 0.83", "imaginary_wavenumber_cm⁻¹": 418}, "end": {"hydrogen_is": "a hydroxyl", "hydrogen": [{"nearest_O_Å": 0.98, "next_O_Å": 1.85, "between_those_O_Å": 2.66, "nearest_O's_metals": "Ga at 1.94 Å (5 O), Ga at 2.07 Å (6 O), Ga at 2.22 Å (6 O)", "Bader_charge_e": 0.6}]}, "end_over_the_start_eV": {"r²SCAN": 0.33, "HSE06": 0.26, "DD-PBE0": 0.24, "HISS": 0.18, "HSE06, relaxed": 0.26}, "barrier_eV": {"r²SCAN": 0.84, "HSE06": 0.83, "DD-PBE0": 0.83, "HISS": 0.86, "HSE06, relaxed": 0.83}, "barrier's_range_across_methods": {"eV": 0.03, "percent_of_their_mean": 4}, "zero-point_change_eV": 0.02, "rates": {"100 °C": {"prefactor_THz": 0.77, "log10_of_the_rate_per_second": {"r²SCAN": 0.5, "HSE06": 0.7, "DD-PBE0": 0.7, "HISS": 0.3, "HSE06, relaxed": 0.7}, "range_in_decades": 0.4, "H's_rate_over_D's": 1.2}, "250 °C": {"prefactor_THz": 0.84, "log10_of_the_rate_per_second": {"r²SCAN": 3.8, "HSE06": 4.0, "DD-PBE0": 4.0, "HISS": 3.7, "HSE06, relaxed": 3.9}, "range_in_decades": 0.3, "H's_rate_over_D's": 1.2}, "400 °C": {"prefactor_THz": 0.88, "log10_of_the_rate_per_second": {"r²SCAN": 5.6, "HSE06": 5.8, "DD-PBE0": 5.8, "HISS": 5.5, "HSE06, relaxed": 5.7}, "range_in_decades": 0.2, "H's_rate_over_D's": 1.2}}}, {"hop": "the proton moves to another O", "saddles_on_the_way": 1, "H_moves_Å": [1.14], "film's_change": {"furthest_move": "Ga by 0.64 Å", "move_over_0.5_Å": "1 Ga and 1 O", "bonds_broken": "3 Ga–O", "bonds_made": "3 Ga–O"}, "saddle": {"its_unstable_mode_moves_most": "H", "hydrogen": [{"nearest_O_Å": 1.243, "next_O_Å": 1.28, "between_those_O_Å": 2.53, "nearest_O's_metals": "Ga at 1.90 Å (4 O), Ga at 1.93 Å (5 O)", "Bader_charge_e": 0.63}], "atoms_within_3.5_Å_of_the_moving_H_xyz": "H 0.00 0.00 0.00; O -0.67 0.81 -0.67; O 0.72 -0.89 0.59; Ga 1.06 -2.18 -0.75; O 0.23 2.16 1.50; Ga -1.07 2.45 0.20; Ga 1.76 -0.45 2.08; Ga 1.33 1.24 -2.09; O 2.29 1.54 -0.57; O -0.21 -2.05 -2.09; O 2.00 -0.91 -1.97; Ga -1.71 0.79 -2.29; O 0.03 0.51 -3.28; Ga 2.02 2.59 0.96; O 0.48 -0.39 3.42; O -2.00 -1.44 2.45; O -0.11 -3.47 0.39", "imaginary_wavenumber_cm⁻¹": 1197}, "end": {"hydrogen_is": "a hydroxyl", "hydrogen": [{"nearest_O_Å": 0.984, "next_O_Å": 2.04, "between_those_O_Å": 2.99, "nearest_O's_metals": "Ga at 1.90 Å (4 O), Ga at 1.95 Å (5 O)", "Bader_charge_e": 0.63}]}, "end_over_the_start_eV": {"r²SCAN": 0.49, "HSE06": 0.49, "DD-PBE0": 0.49, "HISS": 0.48, "HSE06, relaxed": 0.49}, "barrier_eV": {"r²SCAN": 0.92, "HSE06": 0.97, "DD-PBE0": 1.02, "HISS": 1.08, "HSE06, relaxed": 0.97}, "barrier's_range_across_methods": {"eV": 0.15, "percent_of_their_mean": 15}, "zero-point_change_eV": -0.14, "rates": {"100 °C": {"prefactor_THz": 950.0, "log10_of_the_rate_per_second": {"r²SCAN": 2.5, "HSE06": 1.9, "DD-PBE0": 1.2, "HISS": 0.5, "HSE06, relaxed": 1.9}, "range_in_decades": 2.0, "H's_rate_over_D's": 6.9}, "250 °C": {"prefactor_THz": 180.0, "log10_of_the_rate_per_second": {"r²SCAN": 5.3, "HSE06": 4.9, "DD-PBE0": 4.4, "HISS": 3.9, "HSE06, relaxed": 4.9}, "range_in_decades": 1.5, "H's_rate_over_D's": 3.6}, "400 °C": {"prefactor_THz": 78.0, "log10_of_the_rate_per_second": {"r²SCAN": 7.0, "HSE06": 6.7, "DD-PBE0": 6.3, "HISS": 5.8, "HSE06, relaxed": 6.7}, "range_in_decades": 1.1, "H's_rate_over_D's": 2.7}}}, {"hop": "the proton moves to another O", "saddles_on_the_way": 1, "H_moves_Å": [2.56], "film's_change": {"furthest_move": "O by 0.42 Å", "bonds_broken": "1 Ga–O", "bonds_made": "2 Ga–O"}, "saddle": {"its_unstable_mode_moves_most": "H", "hydrogen": [{"nearest_O_Å": 1.199, "next_O_Å": 1.26, "between_those_O_Å": 2.43, "nearest_O's_metals": "Ga at 1.80 Å (4 O), Ga at 1.93 Å (6 O)", "Bader_charge_e": 0.62}], "atoms_within_3.5_Å_of_the_moving_H_xyz": "H 0.00 0.00 0.00; O 1.17 0.25 -0.05; O -1.24 0.04 -0.22; Ga 0.95 0.52 -1.81; Ga -1.52 1.63 0.71; O -0.16 1.32 1.95; Ga 1.68 1.55 1.28; Ga -2.14 -0.04 -1.85; O -0.31 -0.38 -2.84; O 0.56 -2.52 1.30; O -0.01 2.07 -2.10; O 1.72 -1.98 -1.63; Ga 0.86 -3.12 -0.44; Ga 1.48 -1.53 2.56; O 2.33 0.09 2.42; O -0.58 -2.93 -1.60", "imaginary_wavenumber_cm⁻¹": 908}, "end": {"hydrogen_is": "a hydroxyl", "hydrogen": [{"nearest_O_Å": 0.971, "next_O_Å": 2.11, "between_those_O_Å": 2.69, "nearest_O's_metals": "Ga at 1.88 Å (5 O), Ga at 1.98 Å (6 O), Ga at 2.10 Å (5 O)", "Bader_charge_e": 0.62}]}, "end_over_the_start_eV": {"r²SCAN": 0.37, "HSE06": 0.39, "DD-PBE0": 0.4, "HISS": 0.43, "HSE06, relaxed": 0.4}, "barrier_eV": {"r²SCAN": 0.95, "HSE06": 0.97, "DD-PBE0": 1.01, "HISS": 1.06, "HSE06, relaxed": 0.98}, "barrier's_range_across_methods": {"eV": 0.11, "percent_of_their_mean": 11}, "zero-point_change_eV": -0.1, "rates": {"100 °C": {"prefactor_THz": 110.0, "log10_of_the_rate_per_second": {"r²SCAN": 1.2, "HSE06": 0.9, "DD-PBE0": 0.4, "HISS": -0.3, "HSE06, relaxed": 0.8}, "range_in_decades": 1.5, "H's_rate_over_D's": 4.4}, "250 °C": {"prefactor_THz": 32.0, "log10_of_the_rate_per_second": {"r²SCAN": 4.4, "HSE06": 4.1, "DD-PBE0": 3.8, "HISS": 3.3, "HSE06, relaxed": 4.1}, "range_in_decades": 1.1, "H's_rate_over_D's": 2.9}, "400 °C": {"prefactor_THz": 17.0, "log10_of_the_rate_per_second": {"r²SCAN": 6.1, "HSE06": 5.9, "DD-PBE0": 5.7, "HISS": 5.3, "HSE06, relaxed": 5.9}, "range_in_decades": 0.8, "H's_rate_over_D's": 2.4}}}]}, {"charge": "−1", "start": {"hydrogen_is": "H on metal", "hydrogen": [{"nearest_O_Å": 2.458, "its_metals": "Ga at 1.58 Å (4 O)", "Bader_charge_e": -0.42}]}, "search": "40 relaxations at neighbouring places, 32 NEBs and 34 saddles", "hops": [{"hop": "H moves among the metals", "saddles_on_the_way": 1, "H_moves_Å": [2.37], "film's_change": {"furthest_move": "O by 1.10 Å", "move_over_0.5_Å": "2 O", "bonds_broken": "1 Ga–O"}, "saddle": {"its_unstable_mode_moves_most": "H", "hydrogen": [{"nearest_O_Å": 2.029, "its_metals": "Ga at 1.56 Å (4 O), Ga at 2.17 Å (4 O)", "Bader_charge_e": -0.44}], "atoms_within_3.5_Å_of_the_moving_H_xyz": "H 0.00 0.00 0.00; Ga 1.03 0.02 1.17; O -1.71 -0.57 -0.93; Ga -0.51 0.23 -2.10; Ga -1.32 -1.93 0.31; O 2.10 -1.18 -0.07; O -0.48 1.06 2.13; O 2.34 1.23 0.49; O 1.26 0.40 -2.39; O -1.46 -1.40 2.08; Ga 2.72 0.22 -1.15; O 1.55 -1.26 2.44; Ga -2.28 0.51 2.16; O -0.09 -3.18 -0.32; Ga 1.77 -2.91 -0.16", "imaginary_wavenumber_cm⁻¹": 284}, "end": {"hydrogen_is": "H on metal", "hydrogen": [{"nearest_O_Å": 2.107, "its_metals": "Ga at 1.58 Å (4 O), Ga at 1.66 Å (4 O)", "Bader_charge_e": -0.47}]}, "end_over_the_start_eV": {"r²SCAN": 0.69, "HSE06": 0.71, "DD-PBE0": 0.7, "HISS": 0.66, "HSE06, relaxed": 0.7}, "barrier_eV": {"r²SCAN": 0.97, "HSE06": 0.97, "DD-PBE0": 0.95, "HISS": 0.91, "HSE06, relaxed": 0.96}, "barrier's_range_across_methods": {"eV": 0.06, "percent_of_their_mean": 6}, "zero-point_change_eV": 0.0, "rates": {"100 °C": {"prefactor_THz": 5.9, "log10_of_the_rate_per_second": {"r²SCAN": -0.3, "HSE06": -0.3, "DD-PBE0": -0.1, "HISS": 0.5, "HSE06, relaxed": -0.2}, "range_in_decades": 0.8, "H's_rate_over_D's": 1.3}, "250 °C": {"prefactor_THz": 6.4, "log10_of_the_rate_per_second": {"r²SCAN": 3.5, "HSE06": 3.5, "DD-PBE0": 3.6, "HISS": 4.0, "HSE06, relaxed": 3.5}, "range_in_decades": 0.6, "H's_rate_over_D's": 1.2}, "400 °C": {"prefactor_THz": 6.7, "log10_of_the_rate_per_second": {"r²SCAN": 5.6, "HSE06": 5.6, "DD-PBE0": 5.7, "HISS": 6.0, "HSE06, relaxed": 5.6}, "range_in_decades": 0.4, "H's_rate_over_D's": 1.2}}}, {"hop": "from H on metal to a hydroxyl", "saddles_on_the_way": 1, "H_moves_Å": [1.52], "film's_change": {"furthest_move": "O by 1.26 Å", "move_over_0.5_Å": "3 O", "bonds_broken": "5 Ga–O", "bonds_made": "3 Ga–O"}, "saddle": {"its_unstable_mode_moves_most": "H", "hydrogen": [{"nearest_O_Å": 1.264, "next_O_Å": 2.69, "between_those_O_Å": 3.12, "nearest_O's_metals": "Ga at 1.90 Å (4 O), Ga at 1.92 Å (5 O)", "Bader_charge_e": 0.21}], "atoms_within_3.5_Å_of_the_moving_H_xyz": "H 0.00 0.00 0.00; O 0.16 1.25 -0.13; Ga -0.89 -1.59 -0.70; Ga -0.91 1.23 -1.72; Ga 2.02 -1.73 -0.25; O -1.97 -0.29 -1.82; O 1.87 -1.14 1.58; O 0.92 0.90 -2.64; Ga -0.20 2.80 0.90; Ga 2.16 1.61 -1.34; O 1.18 -2.10 -1.90; O 2.88 -0.32 -1.18; O -2.14 -2.35 0.52; Ga 0.47 -2.06 2.45; O -0.94 -1.01 3.10; O -2.08 2.64 -0.88; O 0.25 -3.31 1.07", "imaginary_wavenumber_cm⁻¹": 1305}, "end": {"hydrogen_is": "a hydroxyl", "hydrogen": [{"nearest_O_Å": 0.971, "next_O_Å": 2.4, "between_those_O_Å": 3.31, "nearest_O's_metals": "Ga at 1.91 Å (4 O), Ga at 1.96 Å (5 O)", "Bader_charge_e": 0.61}], "trapped_electrons": {"of_the_highest_filled_level": "Ga with 3 O has 25% (and gains 0.77 e), Ga with 4 O has 15% (and gains 0.45 e)", "closest_of_those_metals": "Ga–Ga at 2.56 Å, against 3.33 in the perfect film"}}, "end_over_the_start_eV": {"r²SCAN": 0.58, "HSE06": 0.55, "DD-PBE0": 0.63, "HISS": 0.77, "HSE06, relaxed": 0.55}, "barrier_eV": {"r²SCAN": 1.3, "HSE06": 1.33, "DD-PBE0": 1.43, "HISS": 1.63, "HSE06, relaxed": 1.32}, "barrier's_range_across_methods": {"eV": 0.32, "percent_of_their_mean": 23}, "zero-point_change_eV": -0.11, "rates": {"100 °C": {"prefactor_THz": 2100.0, "log10_of_the_rate_per_second": {"r²SCAN": -2.3, "HSE06": -2.6, "DD-PBE0": -4.0, "HISS": -6.6, "HSE06, relaxed": -2.6}, "range_in_decades": 4.3, "H's_rate_over_D's": 4.8}, "250 °C": {"prefactor_THz": 490.0, "log10_of_the_rate_per_second": {"r²SCAN": 2.1, "HSE06": 1.9, "DD-PBE0": 0.9, "HISS": -1.0, "HSE06, relaxed": 1.9}, "range_in_decades": 3.1, "H's_rate_over_D's": 2.4}, "400 °C": {"prefactor_THz": 290.0, "log10_of_the_rate_per_second": {"r²SCAN": 4.7, "HSE06": 4.5, "DD-PBE0": 3.7, "HISS": 2.3, "HSE06, relaxed": 4.5}, "range_in_decades": 2.4, "H's_rate_over_D's": 1.9}}}]}], "note_on_the_runs": "A run of rough relaxations has up to four, with the time of all and the steps of the longest.", "run_times": ["rough r²SCAN relaxations of a search, in our DFT code, 24 runs (181 atoms): 101 to 650 s each on 8 vCPUs (AMD EPYC, Intel Xeon).", "rough r²SCAN bands, with their saddles and descents, in our DFT code, 77 runs (181 atoms): 110 to 3,350 s each on 8 vCPUs (AMD EPYC, Intel Xeon).", "r²SCAN saddle search and single point, in our DFT code, 5 runs (181 atoms): 292 to 387 s each on 8 vCPUs (AMD EPYC).", "single points in HSE06, DD-PBE0, HISS, with the search for lower states, in our DFT code, 10 runs (181 atoms): 37 to 60 s each on one H200.", "HSE06 saddle search and single point, in our DFT code, 5 runs (181 atoms): 24 to 55 s each on one H200.", "r²SCAN relaxation and single point, in our DFT code, 5 runs (181 atoms): 238 to 292 s each on 8 vCPUs (AMD EPYC).", "HSE06 relaxation and single point, in our DFT code, 5 runs (181 atoms): 21 to 26 s each on one H200.", "the whole cell's rough r²SCAN force constants, by finite differences, in our DFT code, 7 runs (181 atoms): 180 to 206 s each on one H200."]}